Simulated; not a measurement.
{"material": "amorphous Co₄₅Fe₂₉B₂₁Ta₅", "nominal_atomic_percent": {"B": 21.0, "Co": 45.0, "Fe": 29.0, "Ta": 5.0}, "how_its_cells_were_made": "The learned potential PET-OMat-S 1.0 cooled 4 melts of about 100 atoms (starting temperature 2500 to 2800 K) at 68 to 78 K/ps, with its pressure corrected to DFT's, to 45% of their starting temperature, and then to 300 K in a few ps. VASP, in r²SCAN at one k-point, with collinear spin from a ferromagnetic start, then relaxed each glass's atoms and volume at 0 K. So fast a quench leaves more disorder than a real glass has, and the composition may really crystallise or unmix.", "cell": "Number 3 of 4. One cell's values scatter about the glass's.", "atoms_in_the_cell": {"B": 21, "Co": 44, "Fe": 29, "Ta": 5}, "structure": {"method": "A learned potential's quench, relaxed in r²SCAN by VASP.", "cubic_cell_side_angstrom": 10.071, "positions_angstrom": {"B": [[0.43, 1.04, 7.2], [6.74, 2.77, 7.83], [5.7, 0.42, 9.59], [8.51, 6.21, 6.96], [7.53, 7.53, 9.72], [4.66, 7.81, 6.62], [6.48, 3.68, 4.84], [5.27, 9.91, 3.75], [7.12, 3.87, 0.75], [9.73, 2.51, 9.29], [1.76, 4.75, 6.8], [2.62, 7.93, 2.99], [1.69, 0.81, 5.96], [2.04, 5.03, 0.73], [5.38, 8.56, 2.52], [5.99, 4.73, 1.75], [1.09, 0.24, 4.37], [2.96, 3.99, 3.48], [0.91, 2.76, 0.44], [8.8, 5.4, 5.36], [7.99, 1.43, 1.66]], "Co": [[0.02, 5.22, 0.81], [7.08, 6.13, 8.41], [2.8, 8.96, 6.44], [4.87, 2.11, 8.64], [8.99, 3.2, 1.06], [5.21, 5.79, 5.2], [7.89, 9.66, 6.06], [1.04, 9.22, 2.52], [3.44, 5.48, 9.38], [7.28, 4.52, 6.62], [5.46, 6.46, 2.68], [9.68, 1.36, 5.4], [5.38, 2.85, 1.1], [4.12, 9.94, 8.25], [1.34, 2.77, 6.66], [3.99, 0.97, 0.47], [9.0, 7.38, 5.32], [7.77, 5.76, 0.97], [3.88, 4.82, 1.66], [9.24, 0.3, 8.49], [3.22, 6.03, 3.71], [5.99, 8.35, 8.22], [6.76, 0.6, 7.88], [7.29, 5.56, 4.02], [1.12, 4.29, 8.85], [5.11, 1.85, 4.45], [7.48, 9.56, 9.96], [6.72, 7.28, 6.15], [1.25, 6.49, 2.3], [3.03, 3.19, 0.22], [4.97, 8.78, 0.37], [5.05, 4.14, 3.57], [3.72, 2.29, 2.61], [8.8, 2.34, 7.43], [1.47, 3.74, 2.22], [7.03, 7.9, 1.6], [4.99, 5.94, 7.53], [3.26, 4.06, 5.47], [1.97, 2.29, 4.36], [7.0, 1.95, 5.94], [9.25, 4.66, 2.96], [5.21, 3.48, 6.52], [2.39, 9.21, 0.28], [3.15, 0.19, 4.4]], "Fe": [[3.39, 7.13, 1.27], [9.15, 7.12, 2.95], [8.51, 9.58, 2.13], [6.98, 8.33, 3.97], [1.42, 7.84, 4.6], [8.48, 8.22, 7.84], [4.32, 8.04, 4.44], [3.68, 9.58, 2.3], [1.94, 1.23, 1.65], [7.29, 1.96, 9.8], [7.34, 0.82, 3.94], [9.37, 9.35, 4.16], [3.08, 6.41, 6.14], [1.55, 6.8, 9.75], [0.26, 9.26, 6.29], [8.61, 3.37, 4.88], [5.67, 4.21, 9.14], [9.73, 4.45, 6.99], [1.21, 9.09, 8.42], [3.54, 7.7, 8.57], [7.16, 3.02, 2.88], [9.84, 0.82, 0.58], [9.3, 6.2, 8.98], [8.25, 4.07, 9.0], [3.67, 1.59, 6.42], [3.32, 3.76, 7.87], [5.51, 6.48, 0.11], [5.45, 9.72, 5.92], [6.07, 0.49, 1.82]], "Ta": [[0.83, 6.85, 7.16], [1.99, 1.48, 8.84], [0.97, 5.03, 4.61], [9.84, 1.89, 2.99], [9.71, 8.18, 0.46]]}}, "density": {"method": "The volume that VASP's r²SCAN gave after the learned potential's quench.", "known_error": "Against 31 measured amorphous metals it was 3% high on average, and its root-mean-square error in a change was 9%.", "g_per_cm3": 8.69}}